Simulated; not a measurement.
{"formula": "BaLaAg2Sb2", "space_group": "P-3m1", "property": "Mössbauer parameters", "of": {"nucleus": "121Sb"}, "method": {"name": "r²SCAN+rVV10", "program": "dft", "known_error": "In our tests its isomer shifts missed 16 measured ones by 0.5 mm/s on average, and its quadrupole couplings missed 83 measured ones of various elements, three of them Sb's, by 10% in the median."}, "notes": ["The parameters are for atoms at rest. Velocities are for the γ ray of 37.13 keV. The coupling is eQVzz, for the ground level's tabulated quadrupole moment Q of −543 mb (Stone, IAEA, INDC(NDS)-0833, 2021).", "The isomer shift is against InSb, from the density at the nucleus by a straight line that is fitted to the measured shifts of 16 sites. In our tests that line put InSb itself at +0.47 mm/s, and not at zero. How well it ranks similar crystals hasn't been tested.", "Spin–orbit coupling is left out, which can move the gradients at and beside Sb. In our tests it moved some heavy elements' by next to nothing, and Bi's in Bi₂Se₃ by over half."], "structure": {"cell": {"a": 4.753, "c": 8.871}, "sites": [["Ba", "1a", 0, 0, 0], ["La", "1b", 0, 0, 0.5], ["Ag", "2d", "1/3", "2/3", 0.2913], ["Sb", "2d", "1/3", "2/3", 0.7384]], "relaxed_in": "r²SCAN+rVV10", "starting_structure": "a calculated one from the Alexandria database"}, "values": {"sites": {"Sb": {"isomer_shift_mm_per_s": 1.55, "quadrupole_coupling_mm_per_s": 5.2, "Vzz_1e21_V_per_m2": -11.9, "asymmetry": 0, "Vzz_axis": "along c"}}}, "ground_state": {"method": "r²SCAN+rVV10", "program": "dft", "energy_above_hull_meV_per_atom": 85, "magnetic_order": "none"}, "notes_on_the_results": {"notes": ["By Löwdin's projections, Sb's valence shell holds 1.56 s and 4.01 p electrons, of which the p orbital along the axis of Vzz holds 1.41 electrons, and the two across it 1.30 each on average. These counts move charge from anions to cations, so they compare only between sites with like neighbours, and to about 0.03 electron. In our tests an imbalance of under 0.2 electron followed the gradient poorly. In a few test crystals an s electron was worth about −19 mm/s of shift, and a p electron +1."]}, "run_times": {"this_property": ["r²SCAN+rVV10 single point with electric field gradients, 2 runs (6 atoms): 10 s (1,344 k-points) and 14 s (2,890 k-points) on 16 vCPUs (AMD EPYC).", "r²SCAN+rVV10 single point (6 atoms, 576 k-points): 23 s on 4 vCPUs (AMD EPYC).", "Together these used 7.9 vCPU-minutes."]}}